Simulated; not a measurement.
{"formula": "TlIr(SO4)2", "space_group": "P-3", "property": "spin–orbit splittings at the band edges", "method": {"name": "r²SCAN with spin–orbit coupling", "program": "dft", "known_error": "In our tests on 11 semiconductors with no atom heavier than tellurium, r²SCAN's split-off energies were typically 5% under the measured ones (in Carrier and Wei, arXiv:cond-mat/0403409), while its gaps are usually too narrow, and its spin splittings have had only one test against measurement (Sakano et al., arXiv:1205.3005)."}, "notes": ["The bands, and so the gap, were made self-consistent with spin–orbit coupling, with no atom moved.", "The crystal has an inversion, which with time reversal keeps every level twofold, so no band's spins are split.", "Coordinates of k are in the reciprocal axes of the conventional cell.", "The remaining notes are on the crystal's structure and ground state.", "In our tests on compounds of Rh, Ir, Pd, Pt or Au with oxygen or a halogen, the gap in r²SCAN was typically 30 to 50% narrower than HSE06's, which may itself be too wide."], "structure": {"cell": {"a": 4.744, "c": 8.579}, "sites": [["Tl", "1a", 0, 0, 0], ["Ir", "1b", 0, 0, 0.5], ["S", "2d", "1/3", "2/3", 0.2972], ["O", "2d", "1/3", "2/3", 0.1274], ["O", "6g", 0.0449, 0.3598, 0.3535]], "relaxed_in": "r²SCAN", "starting_structure": "a calculated one from the Open Quantum Materials Database"}, "values": {"r²SCAN_gap_without_the_coupling_eV": 2.83, "r²SCAN_gap_with_the_coupling_eV": 2.73, "valence_top_at": "near k = (0.33, −0.25, 0.17)", "conduction_bottom_at": "near k = (0.17, 0.25, 0.08)", "valence_spin_splitting_meV": 0, "valence_spin_splitting_coefficient_α_eV_Å": 0, "conduction_spin_splitting_meV": 0, "conduction_spin_splitting_coefficient_α_eV_Å": 0}, "ground_state": {"method": "r²SCAN", "program": "dft", "energy_above_hull_meV_per_atom": 0, "magnetic_order": "none"}, "notes_on_the_results": {"notes": ["Without the coupling, neither edge is a threefold level that lies clear of the other bands, so no split-off energy is given."]}, "run_times": {"this_property": ["r²SCAN+SOC single point with band energies (12 atoms, 75 k-points, with a search for the band edges over many further k-points): 7 s on 16 vCPUs (Intel Xeon)."]}}